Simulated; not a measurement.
{"material": "amorphous Ti₀.₇Al₀.₃O₁.₈₅ on GaN", "family": "amorphous insulators on GaN and silicon carbide", "design": {"channel": "GaN", "host": "Ti", "guest": "Al", "share": 0.3, "nitrogen": 0}, "what": "one periodic stack of amorphous Ti₀.₇Al₀.₃O₁.₈₅ and GaN(0001), with two interfaces", "formula": "Al12Ga120Ti28H18N120O83", "method": "Quenched from the melt with the learned potential PET-MAD, and partly relaxed in r²SCAN with the channel's inner planes held. The barriers use this stack's line-up, HSE06 edges for the channel, and dielectric-dependent PBE0 edges for the vibrating glass. The channel is two mirrored halves, whose backs are capped with hydrogen and face each other across a gap.", "check_against_measurements": {"summary": "Barriers for holes were compared with 18 photoemission values from three groups, mostly of simple oxides on GaN. A change of insulator within one group's values was 0.63 eV off, against 1.03 eV for predicting no change, but among the metal oxides alone it was hardly better than predicting no change. Barriers for electrons failed the same check (1.6 eV off, no better than no change), and oxynitrides, the interface's own dipole and the other properties are unchecked.", "properties": {"barrier for holes": {"bar": "missed, with an error in a change of 0.63 eV, where 0.5 was allowed and predicting no change gives 1.03", "least_change_taken_as_resolved": "0.65 eV"}}, "failed": {"barrier for electrons": "an error in a change of 1.63 eV, against a bar of 0.50 and 1.60 for predicting no change"}}, "known_limit": "Against 12 measured cases on GaN and SiC, ten of this method's conduction edges were within about 0.8 eV, as often high as low. MgO's was about 3 eV too low, and that of an oxide of Al and Ti 1.5 eV too high. So a change in the barrier for electrons between insulators was no better than predicting none.", "caveats": ["By our own rule, a cell is partly crystallised if its cations' strongest Bragg peak is over half a perfect crystal's. Glassy ones have 0.15 to 0.4 of it, and some lie between.", "The hybrid's gaps of these glasses can miss those of real films by about 2 eV either way. Silica's is 9.9 eV against a measured 8.9 (Afanas'ev and Stesmans, 2000), and MgO's barriers on GaN are 2.3 eV for holes and 0.1 for electrons, against a measured 1.2 and 2.8 (Supardan and colleagues, 2019)."], "why_null": "On GaN, this method put the conduction edge about 3 eV too low for MgO, and 1.5 eV too high for an oxide of Al and Ti, so it gives no barrier for electrons for insulators like those.", "against_photoemission": "This very pair wasn't compared. In the check's TiO₂ on GaN, the insulator's conduction edge over the channel's valence edge is 0.53 eV above one group's measured value, and the barrier for holes is 0.34 eV above one group's measured value. This design may miss by another amount.", "quench_ps": 13.8, "partly_crystallised": false, "strongest_bragg_peak_of_the_cations": 0.27, "barriers_ev": {"electrons": null, "holes": 1.255}, "r2scan_gap_at_one_k_point_ev": 2.422, "largest_force_left_ev_angstrom": 0.065, "structure_from_learned_potential": {"lattice_angstrom": [[9.567, 5.524, 0.0], [-9.567, 5.524, 0.0], [0.0, 0.0, 45.87]], "sites_fractional": [["Ga", 0.994, 0.4961, 0.6113], ["Ga", 0.1649, 0.8391, 0.6134], ["Ga", 0.9972, 0.0021, 0.6106], ["Ga", 0.1611, 0.3365, 0.6158], ["Ga", 0.3313, 0.6686, 0.6089], ["Ga", 0.34, 0.1694, 0.613], ["Ga", 0.4932, 0.4973, 0.6127], ["Ga", 0.6678, 0.8348, 0.6101], ["Ga", 0.4981, 0.9949, 0.6115], ["Ga", 0.6666, 0.3362, 0.611], ["Ga", 0.8321, 0.6663, 0.6096], ["Ga", 0.8317, 0.1653, 0.6108], ["N", 0.1614, 0.6693, 0.5991], ["N", 0.3324, 0.9996, 0.5979], ["N", 0.1697, 0.1716, 0.6008], ["N", 0.3275, 0.4974, 0.5981], ["N", 0.5006, 0.8327, 0.5961], ["N", 0.4992, 0.3356, 0.5972], ["N", 0.6621, 0.6637, 0.5984], ["N", 0.8319, 0.0002, 0.5959], ["N", 0.6633, 0.1657, 0.5985], ["N", 0.8322, 0.5009, 0.5961], ["N", 1.0, 0.8358, 0.5973], ["N", 0.9991, 0.3323, 0.5972], ["Ga", 0.1652, 0.6673, 0.5556], ["Ga", 0.333, 0.9999, 0.5555], ["Ga", 0.1679, 0.1686, 0.5565], ["Ga", 0.3321, 0.4984, 0.5555], ["Ga", 0.5004, 0.8338, 0.5543], ["Ga", 0.4998, 0.3336, 0.5552], ["Ga", 0.6654, 0.6656, 0.5553], ["Ga", 0.8332, 0.0002, 0.5543], ["Ga", 0.6663, 0.1666, 0.5554], ["Ga", 0.8333, 0.4997, 0.5545], ["Ga", 0.0008, 0.8339, 0.555], ["Ga", 0.0008, 0.3333, 0.5553], ["N", 0.0, 0.5, 0.5411], ["N", 0.1667, 0.8333, 0.5411], ["N", 0.0, 0.0, 0.5411], ["N", 0.1667, 0.3333, 0.5411], ["N", 0.3333, 0.6667, 0.5411], ["N", 0.3333, 0.1667, 0.5411], ["N", 0.5, 0.5, 0.5411], ["N", 0.6667, 0.8333, 0.5411], ["N", 0.5, 0.0, 0.5411], ["N", 0.6667, 0.3333, 0.5411], ["N", 0.8333, 0.6667, 0.5411], ["N", 0.8333, 0.1667, 0.5411], ["Ga", 0.0, 0.5, 0.4984], ["Ga", 0.1667, 0.8333, 0.4984], ["Ga", 0.0, 0.0, 0.4984], ["Ga", 0.1667, 0.3333, 0.4984], ["Ga", 0.3333, 0.6667, 0.4984], ["Ga", 0.3333, 0.1667, 0.4984], ["Ga", 0.5, 0.5, 0.4984], ["Ga", 0.6667, 0.8333, 0.4984], ["Ga", 0.5, 0.0, 0.4984], ["Ga", 0.6667, 0.3333, 0.4984], ["Ga", 0.8333, 0.6667, 0.4984], ["Ga", 0.8333, 0.1667, 0.4984], ["N", 0.1667, 0.6667, 0.4845], ["N", 0.3333, 1.0, 0.4845], ["N", 0.1667, 0.1667, 0.4845], ["N", 0.3333, 0.5, 0.4845], ["N", 0.5, 0.8333, 0.4845], ["N", 0.5, 0.3333, 0.4845], ["N", 0.6667, 0.6667, 0.4845], ["N", 0.8333, 1.0, 0.4845], ["N", 0.6667, 0.1667, 0.4845], ["N", 0.8333, 0.5, 0.4845], ["N", 0.0, 0.8333, 0.4845], ["N", 1.0, 0.3333, 0.4845], ["Ga", 0.1667, 0.6667, 0.4418], ["Ga", 0.3333, 1.0, 0.4418], ["Ga", 0.1667, 0.1667, 0.4418], ["Ga", 0.3333, 0.5, 0.4418], ["Ga", 0.5, 0.8333, 0.4418], ["Ga", 0.5, 0.3333, 0.4418], ["Ga", 0.6667, 0.6667, 0.4418], ["Ga", 0.8333, 1.0, 0.4418], ["Ga", 0.6667, 0.1667, 0.4418], ["Ga", 0.8333, 0.5, 0.4418], ["Ga", 0.0, 0.8333, 0.4418], ["Ga", 1.0, 0.3333, 0.4418], ["N", 0.0, 0.5, 0.4279], ["N", 0.1667, 0.8333, 0.4279], ["N", 0.0, 0.0, 0.4279], ["N", 0.1667, 0.3333, 0.4279], ["N", 0.3333, 0.6667, 0.4279], ["N", 0.3333, 0.1667, 0.4279], ["N", 0.5, 0.5, 0.4279], ["N", 0.6667, 0.8333, 0.4279], ["N", 0.5, 0.0, 0.4279], ["N", 0.6667, 0.3333, 0.4279], ["N", 0.8333, 0.6667, 0.4279], ["N", 0.8333, 0.1667, 0.4279], ["Ga", 0.0, 0.5, 0.3852], ["Ga", 0.1667, 0.8333, 0.3852], ["Ga", 0.0, 0.0, 0.3852], ["Ga", 0.1667, 0.3333, 0.3852], ["Ga", 0.3333, 0.6667, 0.3852], ["Ga", 0.3333, 0.1667, 0.3852], ["Ga", 0.5, 0.5, 0.3852], ["Ga", 0.6667, 0.8333, 0.3852], ["Ga", 0.5, 0.0, 0.3852], ["Ga", 0.6667, 0.3333, 0.3852], ["Ga", 0.8333, 0.6667, 0.3852], ["Ga", 0.8333, 0.1667, 0.3852], ["N", 0.1667, 0.6667, 0.3712], ["N", 0.3333, 1.0, 0.3712], ["N", 0.1667, 0.1667, 0.3712], ["N", 0.3333, 0.5, 0.3712], ["N", 0.5, 0.8333, 0.3712], ["N", 0.5, 0.3333, 0.3712], ["N", 0.6667, 0.6667, 0.3712], ["N", 0.8333, 1.0, 0.3712], ["N", 0.6667, 0.1667, 0.3712], ["N", 0.8333, 0.5, 0.3712], ["N", 0.0, 0.8333, 0.3712], ["N", 1.0, 0.3333, 0.3712], ["H", 0.3333, 1.0, 0.349], ["H", 0.1667, 0.1667, 0.349], ["H", 0.3333, 0.5, 0.349], ["H", 0.5, 0.8333, 0.349], ["H", 0.6667, 0.6667, 0.349], ["H", 0.6667, 0.1667, 0.349], ["H", 0.8333, 0.5, 0.349], ["H", 0.0, 0.8333, 0.349], ["H", 1.0, 0.3333, 0.349], ["Ga", 0.9964, 0.498, 0.998], ["Ga", 0.1655, 0.8298, 0.0016], ["Ga", 0.0019, 0.9999, 0.9996], ["Ga", 0.1615, 0.3285, 0.0002], ["Ga", 0.3344, 0.6664, 0.9998], ["Ga", 0.3282, 0.1606, 0.0003], ["Ga", 0.4988, 0.4994, 0.9996], ["Ga", 0.667, 0.835, 0.0013], ["Ga", 0.4964, 0.9967, 0.0004], ["Ga", 0.6576, 0.3273, 0.9975], ["Ga", 0.8314, 0.6682, 0.9997], ["Ga", 0.832, 0.1676, 0.0028], ["N", 0.1652, 0.6621, 0.0135], ["N", 0.3318, 0.9968, 0.015], ["N", 0.1653, 0.1641, 0.0146], ["N", 0.3306, 0.4974, 0.0129], ["N", 0.4997, 0.8331, 0.0147], ["N", 0.4945, 0.3309, 0.0133], ["N", 0.6636, 0.666, 0.0142], ["N", 0.8357, 0.0, 0.0144], ["N", 0.6616, 0.1663, 0.014], ["N", 0.8263, 0.4966, 0.0118], ["N", 0.9993, 0.8317, 0.0143], ["N", 0.9983, 0.3352, 0.0144], ["Ga", 0.1664, 0.6655, 0.0563], ["Ga", 0.3335, 0.9998, 0.057], ["Ga", 0.1666, 0.1661, 0.0567], ["Ga", 0.3332, 0.4997, 0.0561], ["Ga", 0.5, 0.8335, 0.0569], ["Ga", 0.4996, 0.3331, 0.0561], ["Ga", 0.6663, 0.6664, 0.0566], ["Ga", 0.8342, 0.9998, 0.0568], ["Ga", 0.6654, 0.167, 0.0565], ["Ga", 0.8322, 0.4991, 0.0554], ["Ga", 0.9999, 0.8333, 0.0566], ["Ga", 0.0004, 0.3345, 0.0567], ["N", 0.0, 0.5, 0.0706], ["N", 0.1667, 0.8333, 0.0706], ["N", 0.0, 0.0, 0.0706], ["N", 0.1667, 0.3333, 0.0706], ["N", 0.3333, 0.6667, 0.0706], ["N", 0.3333, 0.1667, 0.0706], ["N", 0.5, 0.5, 0.0706], ["N", 0.6667, 0.8333, 0.0706], ["N", 0.5, 0.0, 0.0706], ["N", 0.6667, 0.3333, 0.0706], ["N", 0.8333, 0.6667, 0.0706], ["N", 0.8333, 0.1667, 0.0706], ["Ga", 0.0, 0.5, 0.1132], ["Ga", 0.1667, 0.8333, 0.1132], ["Ga", 0.0, 0.0, 0.1132], ["Ga", 0.1667, 0.3333, 0.1132], ["Ga", 0.3333, 0.6667, 0.1132], ["Ga", 0.3333, 0.1667, 0.1132], ["Ga", 0.5, 0.5, 0.1132], ["Ga", 0.6667, 0.8333, 0.1132], ["Ga", 0.5, 0.0, 0.1132], ["Ga", 0.6667, 0.3333, 0.1132], ["Ga", 0.8333, 0.6667, 0.1132], ["Ga", 0.8333, 0.1667, 0.1132], ["N", 0.1667, 0.6667, 0.1272], ["N", 0.3333, 1.0, 0.1272], ["N", 0.1667, 0.1667, 0.1272], ["N", 0.3333, 0.5, 0.1272], ["N", 0.5, 0.8333, 0.1272], ["N", 0.5, 0.3333, 0.1272], ["N", 0.6667, 0.6667, 0.1272], ["N", 0.8333, 1.0, 0.1272], ["N", 0.6667, 0.1667, 0.1272], ["N", 0.8333, 0.5, 0.1272], ["N", 0.0, 0.8333, 0.1272], ["N", 1.0, 0.3333, 0.1272], ["Ga", 0.1667, 0.6667, 0.1699], ["Ga", 0.3333, 1.0, 0.1699], ["Ga", 0.1667, 0.1667, 0.1699], ["Ga", 0.3333, 0.5, 0.1699], ["Ga", 0.5, 0.8333, 0.1699], ["Ga", 0.5, 0.3333, 0.1699], ["Ga", 0.6667, 0.6667, 0.1699], ["Ga", 0.8333, 1.0, 0.1699], ["Ga", 0.6667, 0.1667, 0.1699], ["Ga", 0.8333, 0.5, 0.1699], ["Ga", 0.0, 0.8333, 0.1699], ["Ga", 1.0, 0.3333, 0.1699], ["N", 0.0, 0.5, 0.1838], ["N", 0.1667, 0.8333, 0.1838], ["N", 0.0, 0.0, 0.1838], ["N", 0.1667, 0.3333, 0.1838], ["N", 0.3333, 0.6667, 0.1838], ["N", 0.3333, 0.1667, 0.1838], ["N", 0.5, 0.5, 0.1838], ["N", 0.6667, 0.8333, 0.1838], ["N", 0.5, 0.0, 0.1838], ["N", 0.6667, 0.3333, 0.1838], ["N", 0.8333, 0.6667, 0.1838], ["N", 0.8333, 0.1667, 0.1838], ["Ga", 0.0, 0.5, 0.2265], ["Ga", 0.1667, 0.8333, 0.2265], ["Ga", 0.0, 0.0, 0.2265], ["Ga", 0.1667, 0.3333, 0.2265], ["Ga", 0.3333, 0.6667, 0.2265], ["Ga", 0.3333, 0.1667, 0.2265], ["Ga", 0.5, 0.5, 0.2265], ["Ga", 0.6667, 0.8333, 0.2265], ["Ga", 0.5, 0.0, 0.2265], ["Ga", 0.6667, 0.3333, 0.2265], ["Ga", 0.8333, 0.6667, 0.2265], ["Ga", 0.8333, 0.1667, 0.2265], ["N", 0.1667, 0.6667, 0.2404], ["N", 0.3333, 1.0, 0.2404], ["N", 0.1667, 0.1667, 0.2404], ["N", 0.3333, 0.5, 0.2404], ["N", 0.5, 0.8333, 0.2404], ["N", 0.5, 0.3333, 0.2404], ["N", 0.6667, 0.6667, 0.2404], ["N", 0.8333, 1.0, 0.2404], ["N", 0.6667, 0.1667, 0.2404], ["N", 0.8333, 0.5, 0.2404], ["N", 0.0, 0.8333, 0.2404], ["N", 1.0, 0.3333, 0.2404], ["H", 0.3333, 1.0, 0.2627], ["H", 0.1667, 0.1667, 0.2627], ["H", 0.3333, 0.5, 0.2627], ["H", 0.5, 0.8333, 0.2627], ["H", 0.6667, 0.6667, 0.2627], ["H", 0.6667, 0.1667, 0.2627], ["H", 0.8333, 0.5, 0.2627], ["H", 0.0, 0.8333, 0.2627], ["H", 1.0, 0.3333, 0.2627], ["O", 0.4142, 0.2759, 0.7046], ["O", 0.0347, 0.3447, 0.913], ["O", 0.6548, 0.9799, 0.8637], ["O", 0.5542, 0.8322, 0.8028], ["O", 0.8076, 0.1536, 0.9633], ["O", 0.318, 0.31, 0.7892], ["Al", 0.5136, 0.8179, 0.6697], ["O", 0.981, 0.9657, 0.8581], ["O", 0.9874, 0.4986, 0.9586], ["O", 0.0128, 0.9913, 0.9587], ["Al", 0.598, 0.5989, 0.8846], ["O", 0.4597, 0.4195, 0.8624], ["Ti", 0.2584, 0.8119, 0.8388], ["O", 0.5761, 0.5249, 0.8095], ["O", 0.3519, 0.0965, 0.7589], ["Ti", 0.5917, 0.7029, 0.8186], ["Al", 0.3535, 0.0031, 0.6665], ["O", 0.6686, 0.8538, 0.6503], ["Al", 0.3329, 0.8174, 0.937], ["Ti", 0.0395, 0.5131, 0.9212], ["Ti", 0.505, 0.6697, 0.9359], ["O", 0.352, 0.6811, 0.6486], ["O", 0.6871, 0.4801, 0.6968], ["O", 0.1797, 0.5324, 0.758], ["O", 0.6166, 0.2293, 0.7362], ["O", 0.8563, 0.6723, 0.6496], ["O", 0.1728, 0.89, 0.6544], ["O", 0.9192, 0.1176, 0.8161], ["O", 0.7259, 0.3785, 0.7766], ["Ti", 0.7421, 0.9727, 0.7967], ["O", 0.1968, 0.6723, 0.9174], ["O", 0.1305, 0.2877, 0.9618], ["O", 0.877, 0.8784, 0.697], ["O", 0.3131, 0.1207, 0.8611], ["O", 0.3123, 0.6999, 0.856], ["O", 0.121, 0.0418, 0.8032], ["Ti", 0.6953, 0.021, 0.9395], ["O", 0.4358, 0.2527, 0.9143], ["Al", 0.5541, 0.404, 0.9357], ["Ti", 0.8445, 0.8397, 0.9365], ["O", 0.652, 0.4875, 0.9048], ["O", 0.5206, 0.0013, 0.7608], ["O", 0.4882, 0.9874, 0.9595], ["Al", 0.9552, 0.3115, 0.6712], ["O", 0.6137, 0.9361, 0.6987], ["Ti", 0.2928, 0.5441, 0.6772], ["O", 0.9555, 0.5479, 0.7435], ["O", 0.3694, 0.6924, 0.9599], ["O", 0.6734, 0.3749, 0.65], ["Ti", 0.8192, 0.3732, 0.7384], ["Ti", 0.1424, 0.6411, 0.7331], ["O", 0.9973, 0.8545, 0.9122], ["Al", 0.056, 0.0989, 0.832], ["Ti", 0.3219, 0.2573, 0.8841], ["Ti", 0.8293, 0.9858, 0.6747], ["O", 0.9282, 0.1566, 0.6987], ["O", 0.6373, 0.1298, 0.9167], ["Al", 0.4769, 0.1275, 0.9365], ["O", 0.4559, 0.4625, 0.6528], ["Al", 0.4424, 0.1621, 0.725], ["O", 0.4505, 0.6606, 0.6936], ["O", 0.9518, 0.4548, 0.6498], ["Ti", 0.0374, 0.2011, 0.9298], ["Ti", 0.8375, 0.5075, 0.6763], ["O", 0.4164, 0.949, 0.8623], ["Ti", 0.1907, 0.5412, 0.7965], ["Ti", 0.2157, 0.1408, 0.7733], ["Ti", 0.7071, 0.1495, 0.8778], ["Ti", 0.3085, 0.8814, 0.7711], ["Ti", 0.9297, 0.1364, 0.7387], ["O", 0.3239, 0.9708, 0.9191], ["O", 0.5975, 0.2977, 0.958], ["O", 0.2264, 0.724, 0.8008], ["O", 0.1665, 0.564, 0.6991], ["O", 0.791, 0.9883, 0.759], ["O", 0.3111, 0.116, 0.9608], ["O", 0.4644, 0.9472, 0.651], ["O", 0.7161, 0.1499, 0.8028], ["O", 0.8473, 0.1553, 0.6502], ["O", 0.3494, 0.5459, 0.8144], ["Al", 0.6657, 0.4296, 0.8073], ["O", 0.9854, 0.6825, 0.694], ["O", 0.0957, 0.1544, 0.7479], ["O", 0.4873, 0.8285, 0.9142], ["O", 0.6831, 0.7383, 0.9136], ["O", 0.8274, 0.7087, 0.9608], ["O", 0.8601, 0.3663, 0.6977], ["O", 0.1649, 0.1766, 0.9078], ["O", 0.8646, 0.2619, 0.8598], ["O", 0.3979, 0.1696, 0.6516], ["O", 0.6722, 0.8505, 0.9604], ["O", 0.3571, 0.9771, 0.8117], ["Ti", 0.3642, 0.3969, 0.8246], ["O", 0.4023, 0.0114, 0.7039], ["Ti", 0.174, 0.9669, 0.9389], ["O", 0.1502, 0.8131, 0.7531], ["Ti", 0.5918, 0.1791, 0.779], ["O", 0.2019, 0.2646, 0.8446], ["O", 0.9619, 0.9753, 0.6499], ["O", 0.7847, 0.465, 0.8349], ["O", 0.9121, 0.5114, 0.8935], ["O", 0.14, 0.3665, 0.6562], ["Ti", 0.977, 0.8166, 0.6739], ["Al", 0.8848, 0.2577, 0.8218], ["Al", 0.4972, 0.9336, 0.7243], ["O", 0.7802, 0.6567, 0.867], ["O", 0.3455, 0.7856, 0.7391], ["O", 0.8971, 0.2729, 0.7511], ["O", 0.0975, 0.7878, 0.8543], ["O", 0.5153, 0.5138, 0.9586], ["O", 0.1776, 0.8305, 0.9611], ["Ti", 0.4491, 0.1128, 0.8423], ["O", 0.8456, 0.0314, 0.9196], ["O", 0.436, 0.5526, 0.9071], ["Ti", 0.484, 0.8207, 0.8733], ["O", 0.7698, 0.8299, 0.811], ["Ti", 0.7613, 0.4691, 0.8733], ["Ti", 0.9621, 0.811, 0.8716], ["Ti", 0.5227, 0.3667, 0.6737], ["O", 0.563, 0.7077, 0.8587], ["O", 0.029, 0.4127, 0.8102], ["O", 0.6101, 0.2364, 0.8653], ["O", 0.5233, 0.2472, 0.8104]]}, "structure_after_r2scan": {"lattice_angstrom": [[9.567, 5.524, 0.0], [-9.567, 5.524, 0.0], [0.0, 0.0, 45.87]], "sites_fractional": [["Ga", 0.996, 0.4978, 0.6111], ["Ga", 0.167, 0.8409, 0.6137], ["Ga", 0.9989, 0.0031, 0.6106], ["Ga", 0.1626, 0.3379, 0.6155], ["Ga", 0.3333, 0.6696, 0.6094], ["Ga", 0.3412, 0.1701, 0.6133], ["Ga", 0.4937, 0.498, 0.6129], ["Ga", 0.6698, 0.8364, 0.6099], ["Ga", 0.4996, 0.9958, 0.6116], ["Ga", 0.6677, 0.3372, 0.6109], ["Ga", 0.8338, 0.6677, 0.6095], ["Ga", 0.8339, 0.1668, 0.611], ["N", 0.1642, 0.6711, 0.5993], ["N", 0.3343, 0.0009, 0.598], ["N", 0.1714, 0.1726, 0.6007], ["N", 0.3293, 0.4989, 0.5982], ["N", 0.5021, 0.8339, 0.5962], ["N", 0.5001, 0.3368, 0.5974], ["N", 0.6631, 0.6645, 0.5986], ["N", 0.8339, 0.0019, 0.596], ["N", 0.665, 0.1667, 0.5987], ["N", 0.8334, 0.502, 0.5962], ["N", 0.0021, 0.837, 0.5974], ["N", 0.0005, 0.3338, 0.5971], ["Ga", 0.1657, 0.6677, 0.5557], ["Ga", 0.3332, 0.0001, 0.5555], ["Ga", 0.1682, 0.1688, 0.5565], ["Ga", 0.3323, 0.4986, 0.5556], ["Ga", 0.5005, 0.8339, 0.5544], ["Ga", 0.4998, 0.3338, 0.5553], ["Ga", 0.6654, 0.6656, 0.5553], ["Ga", 0.8336, 0.0005, 0.5543], ["Ga", 0.6664, 0.1666, 0.5555], ["Ga", 0.8334, 0.4999, 0.5545], ["Ga", 0.0011, 0.8341, 0.555], ["Ga", 0.0009, 0.3333, 0.5552], ["N", 0.0, 0.5, 0.5411], ["N", 0.1667, 0.8333, 0.5411], ["N", 0.0, 0.0, 0.5411], ["N", 0.1667, 0.3333, 0.5411], ["N", 0.3333, 0.6667, 0.5411], ["N", 0.3333, 0.1667, 0.5411], ["N", 0.5, 0.5, 0.5411], ["N", 0.6667, 0.8333, 0.5411], ["N", 0.5, 0.0, 0.5411], ["N", 0.6667, 0.3333, 0.5411], ["N", 0.8333, 0.6667, 0.5411], ["N", 0.8333, 0.1667, 0.5411], ["Ga", 0.0, 0.5, 0.4984], ["Ga", 0.1667, 0.8333, 0.4984], ["Ga", 0.0, 0.0, 0.4984], ["Ga", 0.1667, 0.3333, 0.4984], ["Ga", 0.3333, 0.6667, 0.4984], ["Ga", 0.3333, 0.1667, 0.4984], ["Ga", 0.5, 0.5, 0.4984], ["Ga", 0.6667, 0.8333, 0.4984], ["Ga", 0.5, 0.0, 0.4984], ["Ga", 0.6667, 0.3333, 0.4984], ["Ga", 0.8333, 0.6667, 0.4984], ["Ga", 0.8333, 0.1667, 0.4984], ["N", 0.1667, 0.6667, 0.4845], ["N", 0.3333, 1.0, 0.4845], ["N", 0.1667, 0.1667, 0.4845], ["N", 0.3333, 0.5, 0.4845], ["N", 0.5, 0.8333, 0.4845], ["N", 0.5, 0.3333, 0.4845], ["N", 0.6667, 0.6667, 0.4845], ["N", 0.8333, 1.0, 0.4845], ["N", 0.6667, 0.1667, 0.4845], ["N", 0.8333, 0.5, 0.4845], ["N", 0.0, 0.8333, 0.4845], ["N", 1.0, 0.3333, 0.4845], ["Ga", 0.1667, 0.6667, 0.4418], ["Ga", 0.3333, 1.0, 0.4418], ["Ga", 0.1667, 0.1667, 0.4418], ["Ga", 0.3333, 0.5, 0.4418], ["Ga", 0.5, 0.8333, 0.4418], ["Ga", 0.5, 0.3333, 0.4418], ["Ga", 0.6667, 0.6667, 0.4418], ["Ga", 0.8333, 1.0, 0.4418], ["Ga", 0.6667, 0.1667, 0.4418], ["Ga", 0.8333, 0.5, 0.4418], ["Ga", 0.0, 0.8333, 0.4418], ["Ga", 1.0, 0.3333, 0.4418], ["N", 0.0, 0.5, 0.4279], ["N", 0.1667, 0.8333, 0.4279], ["N", 0.0, 0.0, 0.4279], ["N", 0.1667, 0.3333, 0.4279], ["N", 0.3333, 0.6667, 0.4279], ["N", 0.3333, 0.1667, 0.4279], ["N", 0.5, 0.5, 0.4279], ["N", 0.6667, 0.8333, 0.4279], ["N", 0.5, 0.0, 0.4279], ["N", 0.6667, 0.3333, 0.4279], ["N", 0.8333, 0.6667, 0.4279], ["N", 0.8333, 0.1667, 0.4279], ["Ga", 0.0, 0.5, 0.3852], ["Ga", 0.1667, 0.8333, 0.3852], ["Ga", 0.0, 0.0, 0.3852], ["Ga", 0.1667, 0.3333, 0.3852], ["Ga", 0.3333, 0.6667, 0.3852], ["Ga", 0.3333, 0.1667, 0.3852], ["Ga", 0.5, 0.5, 0.3852], ["Ga", 0.6667, 0.8333, 0.3852], ["Ga", 0.5, 0.0, 0.3852], ["Ga", 0.6667, 0.3333, 0.3852], ["Ga", 0.8333, 0.6667, 0.3852], ["Ga", 0.8333, 0.1667, 0.3852], ["N", 0.1667, 0.6667, 0.3712], ["N", 0.3333, 1.0, 0.3712], ["N", 0.1667, 0.1667, 0.3712], ["N", 0.3333, 0.5, 0.3712], ["N", 0.5, 0.8333, 0.3712], ["N", 0.5, 0.3333, 0.3712], ["N", 0.6667, 0.6667, 0.3712], ["N", 0.8333, 1.0, 0.3712], ["N", 0.6667, 0.1667, 0.3712], ["N", 0.8333, 0.5, 0.3712], ["N", 0.0, 0.8333, 0.3712], ["N", 1.0, 0.3333, 0.3712], ["H", 0.3333, 1.0, 0.349], ["H", 0.1667, 0.1667, 0.349], ["H", 0.3333, 0.5, 0.349], ["H", 0.5, 0.8333, 0.349], ["H", 0.6667, 0.6667, 0.349], ["H", 0.6667, 0.1667, 0.349], ["H", 0.8333, 0.5, 0.349], ["H", 0.0, 0.8333, 0.349], ["H", 1.0, 0.3333, 0.349], ["Ga", 0.9996, 0.4987, 0.9982], ["Ga", 0.1685, 0.8301, 0.0017], ["Ga", 0.0052, 0.0003, 0.9997], ["Ga", 0.1639, 0.3283, 0.0002], ["Ga", 0.3379, 0.6669, 0.9994], ["Ga", 0.3311, 0.161, 0.0002], ["Ga", 0.5019, 0.4996, 0.9994], ["Ga", 0.6699, 0.8359, 0.0012], ["Ga", 0.4993, 0.9972, 0.0004], ["Ga", 0.6609, 0.3275, 0.9979], ["Ga", 0.8339, 0.6685, 0.9999], ["Ga", 0.8342, 0.1679, 0.0031], ["N", 0.1686, 0.6628, 0.0135], ["N", 0.3346, 0.9973, 0.015], ["N", 0.1683, 0.1644, 0.0146], ["N", 0.3335, 0.4976, 0.0127], ["N", 0.5026, 0.8336, 0.0146], ["N", 0.4973, 0.3314, 0.0133], ["N", 0.6664, 0.6668, 0.0141], ["N", 0.8387, 0.0006, 0.0144], ["N", 0.6638, 0.1663, 0.0143], ["N", 0.8295, 0.4972, 0.0119], ["N", 0.0021, 0.8319, 0.0143], ["N", 0.0011, 0.3354, 0.0144], ["Ga", 0.167, 0.6657, 0.0562], ["Ga", 0.3338, 0.9999, 0.0569], ["Ga", 0.1669, 0.1662, 0.0567], ["Ga", 0.3335, 0.4997, 0.0559], ["Ga", 0.5002, 0.8336, 0.0568], ["Ga", 0.4996, 0.3331, 0.0561], ["Ga", 0.6665, 0.6666, 0.0565], ["Ga", 0.8345, 0.9998, 0.0568], ["Ga", 0.6654, 0.1669, 0.0566], ["Ga", 0.8325, 0.4992, 0.0555], ["Ga", 0.0002, 0.8334, 0.0566], ["Ga", 0.0008, 0.3345, 0.0567], ["N", 0.0, 0.5, 0.0706], ["N", 0.1667, 0.8333, 0.0706], ["N", 0.0, 0.0, 0.0706], ["N", 0.1667, 0.3333, 0.0706], ["N", 0.3333, 0.6667, 0.0706], ["N", 0.3333, 0.1667, 0.0706], ["N", 0.5, 0.5, 0.0706], ["N", 0.6667, 0.8333, 0.0706], ["N", 0.5, 0.0, 0.0706], ["N", 0.6667, 0.3333, 0.0706], ["N", 0.8333, 0.6667, 0.0706], ["N", 0.8333, 0.1667, 0.0706], ["Ga", 0.0, 0.5, 0.1132], ["Ga", 0.1667, 0.8333, 0.1132], ["Ga", 0.0, 0.0, 0.1132], ["Ga", 0.1667, 0.3333, 0.1132], ["Ga", 0.3333, 0.6667, 0.1132], ["Ga", 0.3333, 0.1667, 0.1132], ["Ga", 0.5, 0.5, 0.1132], ["Ga", 0.6667, 0.8333, 0.1132], ["Ga", 0.5, 0.0, 0.1132], ["Ga", 0.6667, 0.3333, 0.1132], ["Ga", 0.8333, 0.6667, 0.1132], ["Ga", 0.8333, 0.1667, 0.1132], ["N", 0.1667, 0.6667, 0.1272], ["N", 0.3333, 1.0, 0.1272], ["N", 0.1667, 0.1667, 0.1272], ["N", 0.3333, 0.5, 0.1272], ["N", 0.5, 0.8333, 0.1272], ["N", 0.5, 0.3333, 0.1272], ["N", 0.6667, 0.6667, 0.1272], ["N", 0.8333, 1.0, 0.1272], ["N", 0.6667, 0.1667, 0.1272], ["N", 0.8333, 0.5, 0.1272], ["N", 0.0, 0.8333, 0.1272], ["N", 1.0, 0.3333, 0.1272], ["Ga", 0.1667, 0.6667, 0.1699], ["Ga", 0.3333, 1.0, 0.1699], ["Ga", 0.1667, 0.1667, 0.1699], ["Ga", 0.3333, 0.5, 0.1699], ["Ga", 0.5, 0.8333, 0.1699], ["Ga", 0.5, 0.3333, 0.1699], ["Ga", 0.6667, 0.6667, 0.1699], ["Ga", 0.8333, 1.0, 0.1699], ["Ga", 0.6667, 0.1667, 0.1699], ["Ga", 0.8333, 0.5, 0.1699], ["Ga", 0.0, 0.8333, 0.1699], ["Ga", 1.0, 0.3333, 0.1699], ["N", 0.0, 0.5, 0.1838], ["N", 0.1667, 0.8333, 0.1838], ["N", 0.0, 0.0, 0.1838], ["N", 0.1667, 0.3333, 0.1838], ["N", 0.3333, 0.6667, 0.1838], ["N", 0.3333, 0.1667, 0.1838], ["N", 0.5, 0.5, 0.1838], ["N", 0.6667, 0.8333, 0.1838], ["N", 0.5, 0.0, 0.1838], ["N", 0.6667, 0.3333, 0.1838], ["N", 0.8333, 0.6667, 0.1838], ["N", 0.8333, 0.1667, 0.1838], ["Ga", 0.0, 0.5, 0.2265], ["Ga", 0.1667, 0.8333, 0.2265], ["Ga", 0.0, 0.0, 0.2265], ["Ga", 0.1667, 0.3333, 0.2265], ["Ga", 0.3333, 0.6667, 0.2265], ["Ga", 0.3333, 0.1667, 0.2265], ["Ga", 0.5, 0.5, 0.2265], ["Ga", 0.6667, 0.8333, 0.2265], ["Ga", 0.5, 0.0, 0.2265], ["Ga", 0.6667, 0.3333, 0.2265], ["Ga", 0.8333, 0.6667, 0.2265], ["Ga", 0.8333, 0.1667, 0.2265], ["N", 0.1667, 0.6667, 0.2404], ["N", 0.3333, 1.0, 0.2404], ["N", 0.1667, 0.1667, 0.2404], ["N", 0.3333, 0.5, 0.2404], ["N", 0.5, 0.8333, 0.2404], ["N", 0.5, 0.3333, 0.2404], ["N", 0.6667, 0.6667, 0.2404], ["N", 0.8333, 1.0, 0.2404], ["N", 0.6667, 0.1667, 0.2404], ["N", 0.8333, 0.5, 0.2404], ["N", 0.0, 0.8333, 0.2404], ["N", 1.0, 0.3333, 0.2404], ["H", 0.3333, 1.0, 0.2627], ["H", 0.1667, 0.1667, 0.2627], ["H", 0.3333, 0.5, 0.2627], ["H", 0.5, 0.8333, 0.2627], ["H", 0.6667, 0.6667, 0.2627], ["H", 0.6667, 0.1667, 0.2627], ["H", 0.8333, 0.5, 0.2627], ["H", 0.0, 0.8333, 0.2627], ["H", 1.0, 0.3333, 0.2627], ["O", 0.4238, 0.2792, 0.7053], ["O", 0.0513, 0.3526, 0.9125], ["O", 0.6767, 0.9849, 0.8637], ["O", 0.5846, 0.8453, 0.8039], ["O", 0.8083, 0.1568, 0.9638], ["O", 0.3427, 0.3168, 0.79], ["Al", 0.5226, 0.8246, 0.6695], ["O", 0.0044, 0.974, 0.859], ["O", 0.9973, 0.5005, 0.9588], ["O", 0.019, 0.9887, 0.959], ["Al", 0.6144, 0.6031, 0.8848], ["O", 0.4829, 0.426, 0.8625], ["Ti", 0.2784, 0.8217, 0.8391], ["O", 0.5993, 0.5324, 0.8098], ["O", 0.3534, 0.0933, 0.7578], ["Ti", 0.6196, 0.7128, 0.8189], ["Al", 0.3592, 0.0069, 0.6672], ["O", 0.6757, 0.8598, 0.6499], ["Al", 0.3455, 0.8209, 0.9369], ["Ti", 0.0527, 0.5177, 0.9216], ["Ti", 0.5151, 0.671, 0.9356], ["O", 0.3634, 0.6827, 0.6489], ["O", 0.6899, 0.4838, 0.6961], ["O", 0.2086, 0.5331, 0.7604], ["O", 0.6326, 0.2437, 0.737], ["O", 0.8584, 0.6752, 0.6494], ["O", 0.1775, 0.8917, 0.6551], ["O", 0.945, 0.1272, 0.818], ["O", 0.7552, 0.393, 0.7768], ["Ti", 0.7729, 0.9824, 0.7981], ["O", 0.2084, 0.6774, 0.9173], ["O", 0.1355, 0.2856, 0.9618], ["O", 0.8839, 0.8849, 0.6973], ["O", 0.3307, 0.1258, 0.8614], ["O", 0.3337, 0.7089, 0.8559], ["O", 0.139, 0.0493, 0.8033], ["Ti", 0.7056, 0.0244, 0.9395], ["O", 0.4493, 0.2568, 0.9144], ["Al", 0.5669, 0.4073, 0.9358], ["Ti", 0.8554, 0.8396, 0.937], ["O", 0.667, 0.4927, 0.9053], ["O", 0.5396, 0.0155, 0.7608], ["O", 0.4945, 0.9881, 0.9595], ["Al", 0.966, 0.3192, 0.6709], ["O", 0.6294, 0.9454, 0.6982], ["Ti", 0.3147, 0.5445, 0.6768], ["O", 0.9849, 0.5538, 0.7429], ["O", 0.3787, 0.6942, 0.9597], ["O", 0.6754, 0.3759, 0.6499], ["Ti", 0.8407, 0.3845, 0.7379], ["Ti", 0.174, 0.6392, 0.7348], ["O", 0.0075, 0.8553, 0.9127], ["Al", 0.0817, 0.1072, 0.8331], ["Ti", 0.3376, 0.2643, 0.8837], ["Ti", 0.835, 0.9926, 0.6748], ["O", 0.941, 0.1631, 0.6985], ["O", 0.6451, 0.1304, 0.9166], ["Al", 0.4856, 0.1302, 0.9365], ["O", 0.4547, 0.4655, 0.6536], ["Al", 0.4571, 0.1693, 0.7259], ["O", 0.4676, 0.6695, 0.6935], ["O", 0.9577, 0.4605, 0.6498], ["Ti", 0.0505, 0.2066, 0.9286], ["Ti", 0.8427, 0.5124, 0.6757], ["O", 0.4408, 0.9593, 0.862], ["Ti", 0.2158, 0.5519, 0.7989], ["Ti", 0.232, 0.1504, 0.7734], ["Ti", 0.7208, 0.1527, 0.878], ["Ti", 0.3255, 0.8921, 0.7711], ["Ti", 0.9463, 0.1427, 0.7384], ["O", 0.3327, 0.9724, 0.919], ["O", 0.6064, 0.299, 0.9582], ["O", 0.2495, 0.7339, 0.8013], ["O", 0.1859, 0.5578, 0.7004], ["O", 0.8137, 0.995, 0.7599], ["O", 0.3187, 0.1176, 0.9606], ["O", 0.4679, 0.9488, 0.6513], ["O", 0.7461, 0.1605, 0.8035], ["O", 0.8537, 0.161, 0.6504], ["O", 0.3753, 0.5566, 0.8152], ["Al", 0.6908, 0.4397, 0.8074], ["O", 0.9818, 0.6824, 0.6936], ["O", 0.1156, 0.1717, 0.748], ["O", 0.4988, 0.8316, 0.914], ["O", 0.693, 0.7421, 0.9137], ["O", 0.8329, 0.7053, 0.9607], ["O", 0.8694, 0.3717, 0.6973], ["O", 0.1794, 0.1843, 0.907], ["O", 0.8815, 0.2663, 0.8614], ["O", 0.3996, 0.1713, 0.6519], ["O", 0.6819, 0.8532, 0.9603], ["O", 0.3702, 0.9851, 0.8121], ["Ti", 0.3891, 0.4067, 0.8248], ["O", 0.4191, 0.0205, 0.7042], ["Ti", 0.1834, 0.9667, 0.9389], ["O", 0.1688, 0.8105, 0.7532], ["Ti", 0.6283, 0.1936, 0.7794], ["O", 0.2256, 0.274, 0.8453], ["O", 0.9664, 0.978, 0.6499], ["O", 0.8068, 0.4724, 0.8353], ["O", 0.9244, 0.5138, 0.8942], ["O", 0.1462, 0.371, 0.6556], ["Ti", 0.9795, 0.8205, 0.6739], ["Al", 0.9106, 0.2665, 0.8238], ["Al", 0.5156, 0.945, 0.7243], ["O", 0.7975, 0.6631, 0.8674], ["O", 0.3693, 0.7943, 0.7392], ["O", 0.9096, 0.2761, 0.7509], ["O", 0.1168, 0.7928, 0.8551], ["O", 0.5246, 0.5158, 0.9584], ["O", 0.1858, 0.8313, 0.9612], ["Ti", 0.4673, 0.1205, 0.8422], ["O", 0.8596, 0.0406, 0.9201], ["O", 0.4486, 0.5549, 0.9065], ["Ti", 0.5046, 0.8264, 0.8732], ["O", 0.7988, 0.8382, 0.8121], ["Ti", 0.7758, 0.4733, 0.8737], ["Ti", 0.9798, 0.8157, 0.8719], ["Ti", 0.5277, 0.3695, 0.6738], ["O", 0.5841, 0.7137, 0.8587], ["O", 0.0543, 0.4226, 0.8128], ["O", 0.6279, 0.2443, 0.8653], ["O", 0.5517, 0.2544, 0.8097]]}, "definitions": "The barrier for holes is the channel's valence edge less the insulator's, and that for electrons is the insulator's conduction edge less the channel's. By our own rule, the glass's valence edge passes over one filled level for every 20 anions, which in oxides usually puts it 0.2 to 0.7 eV under the highest, and with nitrogen can put it further. Its conduction edge passes over up to as many empty levels that are spread over fewer than ten atoms.", "run_times": ["r²SCAN and HSE06 on the channel's crystal (4 atoms): 11 s on 16 vCPUs (Intel Xeon).", "melt, quench and vibrations of the glass with PET-MAD, 6 runs (114 atoms): 1,011 to 3,259 s each on 4 vCPUs (AMD EPYC, Intel Xeon).", "r²SCAN relaxation of the glass in the DFT code, 6 runs (114 atoms): 155 to 1,145 s each on 16 vCPUs (AMD EPYC, Intel Xeon).", "levels of the glass in the DFT code, once with HSE06 and twice with dielectric-dependent PBE0, 6 runs (114 atoms): 428 to 789 s each on 16 vCPUs (AMD EPYC, Intel Xeon).", "melt and quench of the insulator on the channel with PET-MAD, 10 runs (291 atoms): 1,076 to 4,175 s each on 16 vCPUs (AMD EPYC, Intel Xeon).", "r²SCAN relaxation of the stack in the DFT code, 10 runs (381 atoms): 341 to 623 s each on 16 vCPUs (AMD EPYC, Intel Xeon)."]}